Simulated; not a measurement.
{"formula": "SrAu7In2Si2", "space_group": "C2/m", "property": "Mössbauer parameters", "of": {"nucleus": "197Au"}, "method": {"name": "r²SCAN", "program": "dft", "known_error": "Those of linear gold(I) were 11 to 38% too small, and those of square-planar gold(III) up to 1.9 mm/s off, most of all where the measured one is near zero."}, "notes": ["Spin–orbit coupling is left out, which can move the gradients at and beside Au and In. In our tests it moved some heavy elements' by next to nothing, and Bi's in Bi₂Se₃ by over half.", "Where the asymmetry is near 1, the signs and Vzz's axis say little.", "The line was fitted to shifts from −1.47 to +2.45 mm/s, so one outside that range may be further off."], "values": {"sites": {"Au1": {"isomer_shift_mm_per_s": null, "quadrupole_splitting_mm_per_s": -3.58, "Vzz_1e21_V_per_m2": -31.3, "asymmetry": 0.69, "Vzz_axis": "towards a neighbouring Si"}, "Au2": {"isomer_shift_mm_per_s": null, "quadrupole_splitting_mm_per_s": -2.36, "Vzz_1e21_V_per_m2": -19.9, "asymmetry": 0.86, "Vzz_axis": "at 28° to its shortest bond (to Si)"}, "Au3": {"isomer_shift_mm_per_s": null, "quadrupole_splitting_mm_per_s": -2.81, "Vzz_1e21_V_per_m2": -26.2, "asymmetry": 0.24, "Vzz_axis": "towards a neighbouring Si"}}}, "structure": {"cell": {"a": 6.848, "b": 6.972, "c": 11.023, "beta": 100.04}, "sites": [["Sr", "2a", 0, 0, 0], ["Au", "2b", 0, 0.5, 0], ["Au", "4i", 0.3628, 0, 0.5799], ["Au", "8j", 0.1152, 0.2977, 0.7793], ["In", "4i", 0.1061, 0, 0.3679], ["Si", "4i", 0.295, 0, 0.7942]], "relaxed_in": "r²SCAN", "starting_structure": "a calculated one from the Alexandria database"}, "ground_state": {"method": "r²SCAN", "program": "dft", "energy_above_hull_meV_per_atom": 82, "magnetic_order": "none"}, "notes_on_the_results": {"notes": ["The parameters are for atoms at rest. Velocities are for the γ ray of 77.3 keV. The splitting has the sign of eQVzz, for the ground level's tabulated quadrupole moment Q of +547 mb (Stone, IAEA, INDC(NDS)-0833, 2021). A site's number counts its element's sites in the structure's order.", "At Au1 the isomer shift comes out as +4.23 mm/s.", "At Au2 the isomer shift comes out as +2.96 mm/s.", "At Au3 the isomer shift comes out as +3.96 mm/s.", "By Löwdin's projections in the DFT code, Au1's d orbitals hold 9.66 electrons, and dxy + dx²−y² − (dxz + dyz)/2 − dz² is +0.14, with z along the axis of Vzz; Au2's d orbitals hold 9.69 electrons, and dxy + dx²−y² − (dxz + dyz)/2 − dz² is +0.10, with z along the axis of Vzz; Au3's d orbitals hold 9.64 electrons, and dxy + dx²−y² − (dxz + dyz)/2 − dz² is +0.11, with z along the axis of Vzz. These counts move charge from anions to cations, so they compare only between sites with like neighbours, and to about 0.03 electron. A positive imbalance makes Vzz more positive, but uneven p orbitals, which aren't counted, often outweigh it.", "The isomer shift is against a source in Pt, from the density at the nucleus by a straight line that is fitted to the measured shifts of 12 sites. It misses those by nearly a fifth of their range, so the shift isn't given as a value."]}, "run_times": {"this_property": ["r²SCAN single point with electric field gradients (12 atoms, 768 k-points): 59 s on 16 vCPUs (Intel Xeon).", "r²SCAN single point with electric field gradients on a coarser k-mesh as a check (12 atoms, 384 k-points): 98 s on 4 vCPUs (Intel Xeon).", "r²SCAN single point (12 atoms, 384 k-points): 21 s on 16 vCPUs (AMD EPYC).", "Together these used 28 vCPU-minutes."]}}